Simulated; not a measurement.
{"property": "migration barrier, by several methods", "host": "ZnTe", "host_structure": "zinc-blende", "defect": "interstitial H", "charge": 1, "unpaired_electrons": 0, "definition": "The highest point of the lowest path that was found on which the guest can travel without end in at least one direction, counted from the defect's lowest form (a form is a relaxed local minimum), at a fixed charge and spin. As for diffusion in equilibrium, the path needn't pass through that form, though a guest that starts there has to get out of it first. The guest may take a host atom's site while that atom stays beside it (within 3.3 Å for the lowest form, unless the path has a lower one, and about 4.7 Å on the way, or 0.3 Å more in the larger cell). It leaves out the energy to form the defect, and any trapping at others. That path is r²SCAN's, for travel in all three dimensions. A rough first look in r²SCAN tried the charges +1 and −1. This one was taken as the lowest of those over part of the gap. It needn't be the stable one at a given Fermi level.", "in_every_method": "The structures are r²SCAN's, in fixed supercells on the host's r²SCAN lattice, and the other methods' values are at those. A method shares the doubts of those that it builds on. There is no zero-point, thermal or spin–orbit term, and the two functionals have no added dispersion term. The values are for supercells with no spin polarisation, and a state with opposite moments on two parts of the defect can be lower. A charged cell has a uniform background, and no correction, which would nearly cancel in a barrier.", "check_against_measurements": "Only the two functionals were set against measurements of anything like this defect. The search can miss a lower form or path, which no later method would mend, and a measured barrier can include trapping or be along a harder direction.", "methods": [{"method": "r²SCAN", "program": "dft", "how": "Plane-wave PAW DFT, on the host's r²SCAN lattice, with the supercell fixed and all atoms free. Forms were relaxed from many starts and joined by climbing-image elastic bands, in r²SCAN at 420 eV, in 64 sites with 2×2×2 k-points. The search then went on from its low forms and hops in 128 sites with one mean-value k-point. In all it took 77 relaxations and 30 bands in r²SCAN. r²SCAN's barrier is from single points on the deciding structures, at 520 eV with 2×2×2 k-points. Those runs were made earlier, and aren't among the times below.", "known_error": "It missed 10 loosely measured barriers of interstitials, most in nitrides, by 0.43 eV on average (at worst 1.15 too low).", "barrier_eV": 0.46}, {"method": "HSE06", "program": "dft", "how": "r²SCAN's value, plus the change from r²SCAN to HSE06 in self-consistent single points, in 64 sites at 520 eV with 2×2×2 k-points.", "known_error": "With its own structures it did about as well as r²SCAN on those.", "barrier_eV": 0.49}, {"method": "RPA+ on r²SCAN's orbitals", "program": "dft", "how": "r²SCAN's value, plus the change from r²SCAN to exact exchange with random-phase correlation and a local short-range correction, evaluated once on r²SCAN's orbitals. That is for the whole cell of 64 sites at 500 eV, without the cores' correlation, at the one k-point (½, ½, 0).", "known_error": "It wasn't checked on this sort of defect, and was no nearer than r²SCAN to other guests' measured barriers. Another k-point moved its change by up to 0.24 eV in a test with a small gap, and by 0.03 or less in four others.", "barrier_eV": 0.53, "each_run_with_its_scf": ["43.5 minutes on 32 vCPUs, with 29 GiB", "37.6 minutes on 32 vCPUs, with 29 GiB"]}, {"method": "RPA+ on HSE06's orbitals", "program": "dft", "how": "HSE06's value, plus the change from HSE06 to exact exchange with random-phase correlation and a local short-range correction, evaluated once on HSE06's orbitals. That is for the whole cell of 64 sites at 500 eV, without the cores' correlation, at the one k-point (½, ½, 0).", "known_error": "It wasn't checked on this sort of defect, and was no nearer than r²SCAN to other guests' measured barriers. Other k-points moved its change by up to 0.05 eV in five hops in Si and Ge.", "barrier_eV": 0.54, "each_run_with_its_scf": ["50.0 minutes on 32 vCPUs, with 38 GiB", "42.0 minutes on 32 vCPUs, with 38 GiB"]}, {"method": "CCSD(T) embedded in RPA+", "program": "dft", "how": "The value in RPA+ on HSE06's orbitals, plus the change when coupled cluster with singles, doubles and perturbative triples replaces it for 46 electrons on and around 1 H, 2 Te and 1 Zn, in the same cell and at the same k-point. It keeps about 8 to 11 virtual natural orbitals for each occupied one, with an MP2 correction for more. The rest of the crystal stays in RPA+.", "known_error": "It wasn't checked on this sort of defect, and was no nearer than r²SCAN to other guests' measured barriers. A larger region or more virtual orbitals moved it by up to 0.03 eV in five simple closed-shell hops.", "barrier_eV": 0.55, "each_run_with_its_scf_and_rpa": ["90.0 minutes on 32 vCPUs, with 40 GiB", "107.3 minutes on 32 vCPUs, with 41 GiB"]}], "warnings_in_those_runs": {"correlation_precision": "With these settings, the correlated method runs partly below double precision."}, "structures": {"about": "r²SCAN's places in the smaller cell, in Å, of the atoms near the change, at the minimum and then at the saddle, where like atoms are paired by nearness. The saddle needn't lie beside the minimum, so the arrows needn't show a single hop, and an atom's periodic image may be nearer to the guest than the place that is shown. A star marks CCSD(T)'s region.", "unit_cell_ang": [[6.114, 0.0, 0.0], [0.0, 6.114, 0.0], [0.0, 0.0, 6.114]], "supercell_ang": [[0.0, 0.0, 12.228], [12.228, 0.0, 0.0], [0.0, 12.228, 0.0]], "atoms": ["H* 0.00 0.00 0.00 → -0.77 -0.70 -0.77", "Te* 0.98 -0.96 0.98 → 0.71 -0.77 0.70", "Zn* -1.13 1.16 -1.14 → -0.77 1.15 -0.78", "Te* -2.34 -0.77 -2.35 → -2.23 -0.77 -2.24"]}, "run_times": ["r²SCAN single point, in the DFT code, 2 runs (65 atoms): 32 s each on 16 vCPUs (AMD EPYC).", "HSE06 single point, in the DFT code, 2 runs (65 atoms): 230 s each on 16 vCPUs (AMD EPYC).", "RPA+ single point on r²SCAN's orbitals, in the DFT code, 2 runs (65 atoms): 2,260 to 2,612 s each on 32 vCPUs (AMD EPYC).", "RPA+ single point on HSE06's orbitals, in the DFT code, 2 runs (65 atoms): 2,520 to 3,000 s each on 32 vCPUs (AMD EPYC).", "CCSD(T) within RPA+ single point on HSE06's orbitals, in the DFT code, 2 runs (65 atoms): 5,401 to 6,440 s each on 32 vCPUs (AMD EPYC)."]}